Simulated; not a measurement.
{"formula": "Na3Cd2HfO6", "space_group": "C2/m", "property": "magnetic ground state among collinear orders", "method": {"name": "r²SCAN", "program": "dft", "known_error": "On oxides and halides that come out as metals without a U in our tests, it told rightly whether a magnet has a net moment or is an antiferromagnet in 25 of 44, and gave moments to 32 of 38 that have no magnetic order. Its competing phases and elements may have used any of our builds. Put on one zero, their energies agreed within 0.13 meV per atom in nine of ten, but about one magnetic run in fifty ended in another state."}, "notes": ["The moments are spins alone, and a site's is that within a sphere whose radius is about 0.4 of its atom's shortest bond.", "A label such as O1 counts that element's sites, in the structure's order.", "The values with spin–orbit coupling rest on a further run, with no atom moved and the spins started along c. All the others leave it out.", "r²SCAN can give a metal moments that are too large, or that the real one lacks, and can choose the wrong order."], "caution": "Some of these results are doubtful; see the notes after them.", "structure": {"cell": {"a": 5.735, "b": 9.702, "c": 5.834, "beta": 110.28}, "sites": [["Na", "2a", 0, 0, 0], ["Na", "4g", 0, 0.3279, 0], ["Cd", "4h", 0, 0.1675, 0.5], ["Hf", "2d", 0, 0.5, 0.5], ["O", "4i", 0.2632, 0, 0.7111], ["O", "8j", 0.2224, 0.3459, 0.7237]], "relaxed_in": "r²SCAN", "starting_structure": "a calculated one from the Alexandria database"}, "values": {"magnetic_order": "ferromagnetic", "kind_of_order_is_decided_in_this_method": true, "net_moment_μB_per_formula_unit": 1.0, "magnetisation_T": 0.077, "site_moments_μB": {"Cd": 0.05, "O1": 0.16, "O2": 0.15}, "spin_polarisation_at_fermi_level_percent": -100, "whole_band_gap_of_the_insulating_spin_eV": 3.28, "with_spin_orbit": {"sizes_of_spin_moments_μB": {"O": 0.15}, "net_spin_moment_μB_per_formula_unit": 1.0}, "without_it_on_the_same_k_points": {"sizes_of_spin_moments_μB": {"O": 0.15}, "net_spin_moment_μB_per_formula_unit": 1.0}, "list_of_orders": [{"order": "parallel spins", "energy_meV_per_magnetic_atom": 0}, {"order": "no moments", "energy_meV_per_magnetic_atom": 14.0}]}, "ground_state": {"method": "r²SCAN", "program": "dft", "energy_above_hull_meV_per_atom": 58}, "notes_on_the_results": {"notes": ["By their coarse meshes of k-points, the list's energies can be several meV off.", "The polarisation is averaged over about 0.1 eV, and is negative since it favours the minority spin.", "This is the lowest state found from seven collinear starts. The list's distances and energies, per O, are from rougher runs with fewer k-points, on the structure relaxed from parallel spins. With the two compared states relaxed and with the full k-points, the best other state lies 13.8 meV per O higher.", "The ground state's Fermi level lies about 0.2 eV below a gap of about 2.8 eV, with 1 hole between them for every 12 atoms. It is a half-metal, with its gap in the majority spin. The crystal's carriers and moments are those of holes in its anions' p bands. A functional without exact exchange spreads such holes too far, and so can a hybrid on the same symmetric structure. A real crystal would probably trap them, on single anions or in bonds between two, and not be a magnetic metal."]}}